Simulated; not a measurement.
{"formula": "SrMg8Zn4", "space_group": "I4/mmm", "property": "electric field gradients and quadrupole couplings", "method": {"name": "r²SCAN", "program": "dft", "known_error": "In our tests on 74 crystals, 83 quadrupole couplings of various elements lay typically 10% from the measured ones, and within 25% four times in five, though small ones can be far off."}, "caution": "Some of these results are doubtful; see the notes after them.", "structure": {"cell": {"a": 9.88, "c": 5.527}, "sites": [["Sr", "2a", 0, 0, 0], ["Mg", "8i", 0.3496, 0, 0], ["Mg", "8j", 0.282, 0.5, 0], ["Zn", "8f", 0.25, 0.25, 0.25]], "relaxed_in": "r²SCAN", "starting_structure": "a calculated one from the Alexandria database"}, "values": {"sites": null}, "ground_state": {"method": "r²SCAN", "program": "dft", "energy_above_hull_meV_per_atom": 5, "magnetic_order": "none"}, "notes_on_the_results": {"notes": ["The gradients are for atoms at rest. Vzz is the tensor's principal value of largest size, in 10²¹ V/m², and η its asymmetry. C_Q is the size of eQVzz/h, for ⁶⁷Zn, which has spin 5/2 and Q = +122 mb (Stone, IAEA, INDC(NDS)-0833, 2021). A site's number counts its element's sites in the structure's order. None is given as a value, since a gradient at Zn didn't settle.", "The gradient at Zn didn't settle, since its Vzz of about −0.72 changes by 0.29 on a coarser mesh of k-points.", "Vzz at other sites: Sr −1.24, Mg1 −0.05 (with η = 0.93, so of unsure sign), Mg2 +0.69. Vzz at Sr is unsure, since it changes much with the k-points.", "At another element's site that isn't called unsure, a coarser mesh of k-points may change the gradient by up to a quarter, or by 0.04 × 10²¹ V/m² where it is small."]}, "run_times": {"this_property": ["r²SCAN single point with electric field gradients (13 atoms, 768 k-points): 9 s on 16 vCPUs (Intel Xeon).", "r²SCAN single point with electric field gradients (13 atoms, 320 k-points): 23 s on 4 vCPUs (AMD EPYC).", "Together these used 3.9 vCPU-minutes."]}}